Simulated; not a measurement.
{"formula": "SbAs2P", "space_group": "P4mm", "property": "optical response and colour of a metal", "method": {"name": "r²SCAN", "program": "dft", "known_error": "In our tests on 21 metals, its reflectance near 633 nm missed the measured one by 4 percentage points in the median, but by 19 to 28 in copper, TiN and AuAl₂, and in an earlier test by 38 in VN."}, "notes": ["The spectrum is that of independent particles, without local fields or spin–orbit coupling. The free electrons' damping isn't calculated, but taken as 0.1 eV. The transitions between bands are smeared by 0.1 eV, and their lifetimes, which would smooth peaks and dips, are left out.", "A reflectance is a flat surface's at normal incidence, and the colour is that of its mirror reflection in daylight. They and ε are means over polarisations. The film is free-standing and has that mean ε, and the sunlight is AM1.5G. The sphere is far smaller than the wavelength, and a value for a range is a mean over photon energy.", "The lowest plasmon is taken as the first energy at which ε₁ rises through zero with an ε₂ under 2, or under 5 if that zero is sharp. The strongest peak of energy loss can lie far higher. Over 8 eV ε₁ often grazes zero, so the plasmon can be many eV wide, and another zero could have counted. Its energy hasn't been tested against measurement."], "structure": {"cell": {"a": 3.928, "c": 5.739}, "sites": [["Sb", "1a", 0, 0, 0], ["As", "1a", 0, 0, 0.4613], ["As", "1b", 0.5, 0.5, 0.5196], ["P", "1b", 0.5, 0.5, 0.9273]], "relaxed_in": "r²SCAN", "starting_structure": "a calculated one from the Alexandria database"}, "values": {"unscreened_plasma_energy_of_free_electrons_eV": 2.86, "least_unscreened_plasma_energy_over_polarisations_eV": 1.01, "polarisation_of_plasmon_and_onset": "across c", "lowest_plasmon_eV": 18.14, "interband_onset_eV": null, "reflectance_percent": {"450 nm": 75, "550 nm": 77, "633 nm": 78, "650 nm": 77}, "permittivity_at_633_nm": {"ε1": -16, "ε2": 28}, "interband_ε2": {"0.5 eV": 205, "0.75 eV": 250, "1 eV": 110, "1.25 eV": 52, "1.5 eV": 36, "2 eV": 28, "3 eV": 13, "5 eV": 5.0}, "plasmonic_quality_−ε1/ε2_at_633_nm": 0.58, "colour_CIELAB": {"L*": 90, "a*": 0, "b*": 2, "C*": 2}, "sunlight_absorbed_by_an_opaque_piece_percent": 24, "daylight_through_a_10_nm_film_percent": 14, "width_of_hyperbolic_range_eV": 0.69, "absorption_of_a_small_sphere_in_water_um2_per_um3": {"400 to 700 nm": 6.8, "700 to 1350 nm": 1.5}, "mean_interband_ε2_from_800_to_2500_nm": 127}, "ground_state": {"method": "r²SCAN", "program": "dft", "energy_above_hull_meV_per_atom": 119, "magnetic_order": "none"}, "notes_on_the_results": {"notes": ["The free electrons' plasma energy is 2.86 eV (3.4 across c and 1.0 along c). The plasmon is given for light polarised across c, where the crystal conducts best. That polarisation's ε₁ first rises through zero at 0.16 eV, but with an ε₂ of 304 that is too damped to count as a plasmon. The lowest zero that is sharp, or has little loss, is the plasmon at 18.14 eV.", "Up to 8 eV, the mean ε₂ of the transitions between bands has local peaks of 238 at 0.7 eV and 6.5 at 5.8 eV. For light polarised across c, the ε₂ of the transitions between bands is already over 1 at 0.3 eV, the lowest energy that is looked at, so no onset is given. A clear window, in which it stays under 1 just above the plasmon, is looked for only where the plasmon lies under 5 eV.", "At 633 nm, by axis, ε is −39 + 21i across c and 28 + 42i along c. Depending on the polarisation, it reflects 86% across c and 61% along c, a contrast of 26 points by the unrounded values.", "Between 0.5 and 5 eV, a small sphere of it in water absorbs with its most prominent peak at 4.96 eV, where its cross-section for each volume is 142 μm² per μm³ and ε is −3.4 + 2.9i for the polarisation that absorbs most. The sphere's plasmon needs ε₁ near −3.5 and a small ε₂.", "From 1.14 eV to 1.83 eV the crystal is hyperbolic: ε₁ is negative for one polarisation and positive for another, and in both larger in size than ε₂. The loss matters least at 1.36 eV, where ε is −79 + 54i across c and 25 + 18i along c. Its lower end is set by the positive ε₁, and just beyond it ε is 19 + 19i along c. Its upper end is set by the positive ε₁, and just beyond it ε is 31 + 31i along c."]}, "run_times": {"this_property": ["r²SCAN single point with independent-particle optics (4 atoms, 640 k-points, 320-point k-mesh for the optics, 52 bands, k·p interpolation between the k-points): 29 s on 4 vCPUs (Intel Xeon)."]}}